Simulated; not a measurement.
{"formula": "DyZn5", "space_group": "P6/mmm", "property": "surface energy and work function", "of": {"face": "(1 0 -1 0)", "terminations": ["Zn, with 2 Zn at 0.76 Å beneath it as cut", "DyZn, with Zn at 1.52 Å beneath it as cut"]}, "method": {"name": "r²SCAN on a slab", "program": "our DFT code", "known_error": "In our r²SCAN tests, work functions were 0.2 eV too low on average and up to 0.7 (37 faces of 16 crystals), and five elements' mean surface energies within 21% of measurement; compounds' are untested."}, "notes": ["The surface stress is rough: in our test on one face of a metal, it went from 0.8 to 1.9 N/m with the mesh and the thickness.", "The cut breaks 32.3 Dy–Zn (3.04 to 3.34 Å) and 23.1 Zn–Zn (2.56 to 3.04 Å) bonds per nm², for the two new faces together.", "The slab's two sides differ, so its energy and stress are their means, and any pair of numbers is in the order of the terminations.", "The slab is bare and stoichiometric. A learned potential (PET-OMat) chose its cut and starting positions, from which r²SCAN relaxed it, with its middle held. A reconstruction may have been missed, and no other thickness was tried.", "The remaining notes are on the crystal's structure and ground state.", "Dy is calculated as trivalent, with its 4f electrons held in the core, so their moment and levels are left out. Its PAW file is pslibrary's, regenerated with an added f projector that was set by agreement with VASP."], "caution": "The crystal's structure or ground state is in some doubt; see the notes after the results.", "structure": {"cell": {"a": 5.257, "c": 4.123}, "sites": [["Dy", "1a", 0, 0, 0], ["Zn", "2c", "1/3", "2/3", 0], ["Zn", "3g", 0.5, 0, 0.5]], "relaxed_in": "r²SCAN", "starting_structure": "a calculated one from the Materials Project", "slab": {"atoms": 18, "thickness_A": 13.7, "surface_cell": {"a": 4.12, "b": 5.26, "gamma": 90.0}}}, "values": {"mean_surface_energy_J_per_m2": 1.35, "work_function_eV": [4.29, 3.63], "mean_tensile_surface_stress_averaged_over_directions_N_per_m": 0.9, "outer_atoms_move_out_from_slab_middle_A": [{"Zn": -0.13}, {"Dy": -0.16, "Zn": 0.03}]}, "ground_state": {"method": "r²SCAN", "program": "our DFT code", "energy_above_hull_meV_per_atom": 0, "magnetic_order_without_4f_moments": "none"}, "notes_on_the_results": {"notes": ["Another cut of this face gives 1.4 J/m², as the mean of its two sides.", "The remaining notes are on the crystal's structure and ground state.", "Learned potentials relaxed some other structures of this formula and put them higher, and DFT didn't calculate them, so one may still be lower."]}, "run_times": {"this_property": ["The learned potential PET-OMat, first guess at the structure, which DFT may not use (6 atoms): 8 s on 4 vCPUs (AMD EPYC).", "The learned potential PET-OMat, screening and relaxations of candidate slabs, 3 runs (at most 112 atoms): from 45 s (1 face) to 5.3 min (12 faces) on 16 vCPUs, summing to 6.8 min.", "Our DFT code, r²SCAN relaxation in a fixed cell, 5 runs (cell with vacuum): from 18 s (24 atoms, 49 k-points, 5 steps) to 2.0 min (60 atoms, 24 k-points, 6 steps) on 16 vCPUs (AMD EPYC), summing to 4.1 min.", "Our DFT code, r²SCAN single point, 7 runs: from 21 s (24 atoms, 121 k-points, cell with vacuum) to 3.0 min (60 atoms, 54 k-points, cell with vacuum) on 16 vCPUs (AMD EPYC), summing to 7.6 min.", "Our DFT code, r²SCAN single point, 3 runs (6 atoms): from 13 s (1,936 k-points) to 43 s (2,310 k-points) on 4 vCPUs (AMD EPYC), summing to 83 s.", "Together these used 5.0 vCPU-hours.", "These runs were for 5 cuts of its faces together."]}}